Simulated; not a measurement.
{"formula": "C6H6Cl2N2OPd", "space_group": "P2_1/c", "property": "Bader charges", "method": {"name": "r²SCAN+rVV10, with Bader's analysis of the density", "program": "our DFT code", "known_error": "In our tests on over 100 crystals, our DFT code's and VASP's mean charges of an element differed by 0.01 e in the median, and by about 0.3 e at most, in perchlorates, where our DFT code's match a calculation with all the electrons."}, "notes": ["Sites are numbered by element in the order of the structure's list, and are given only where an element's atoms differ by 0.05 e or more.", "A Bader charge is not an oxidation state: in a salt it's usually smaller, and in an alloy it also counts how the atoms share the space.", "Our own script averages the atoms' charges, and gives any maximum of the density on a bond between two like atoms of a non-metal or metalloid to those atoms.", "The remaining notes are on the crystal's structure and ground state.", "In a crystal of molecules, the gap in r²SCAN+rVV10 was typically 35 to 45% narrower than by G₀W₀ in our tests."], "values": {"mean_charges_e": {"Pd": 0.79, "C": 0.27, "O": -0.72, "N": -0.92, "H": 0.21, "Cl": -0.56}, "charges_of_unlike_sites_e": {"C1": 0.52, "C2": -0.01, "C3": 0.5, "C4": 0.63, "C5": 0.0, "C6": 0.01, "N1": -1.25, "N2": -0.59, "H1": 0.11, "H2": 0.62, "H3": 0.1, "H4": 0.16, "H5": 0.14, "H6": 0.12}, "mean_basin_volumes_Å3": {"Pd": 18.0, "C": 10.3, "O": 16.2, "N": 11.2, "H": 5.3, "Cl": 29.7}}, "structure": {"cell": {"a": 6.086, "b": 15.855, "c": 8.989, "beta": 101.99}, "sites": [["Pd", "4e", 0.0116, 0.2238, 0.0503], ["C", "4e", 0.1351, 0.5968, 0.9008], ["C", "4e", 0.2582, 0.5372, 0.8397], ["C", "4e", 0.3092, 0.7061, 0.7967], ["C", "4e", 0.3287, 0.7039, 0.2833], ["C", "4e", 0.4088, 0.5639, 0.7526], ["C", "4e", 0.435, 0.6495, 0.7311], ["O", "4e", 0.2054, 0.5754, 0.3361], ["N", "4e", 0.1596, 0.6794, 0.8798], ["N", "4e", 0.1958, 0.6603, 0.3474], ["H", "4e", 0.0125, 0.58, 0.9675], ["H", "4e", 0.0918, 0.5551, 0.3915], ["H", "4e", 0.2335, 0.0292, 0.3596], ["H", "4e", 0.4466, 0.6746, 0.2238], ["H", "4e", 0.4472, 0.1734, 0.834], ["H", "4e", 0.5047, 0.5187, 0.7019], ["Cl", "4e", 0.1817, 0.1005, 0.9987], ["Cl", "4e", 0.2333, 0.1941, 0.4309]], "relaxed_in": "r²SCAN+rVV10", "starting_structure": "a measured one from the Crystallography Open Database"}, "ground_state": {"method": "r²SCAN+rVV10", "program": "our DFT code", "energy_above_hull_meV_per_atom": 303, "magnetic_order": "none"}, "run_times": {"this_property": ["Our DFT code, r²SCAN+rVV10 single point with Bader charges (72 atoms, 48 k-points): 84 s on 16 vCPUs (Intel Xeon)."]}}